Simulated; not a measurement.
{"formula": "LaRh2Ge2", "space_group": "P4/nmm", "property": "relaxed structure and formation energy", "method": {"name": "r²SCAN", "program": "dft", "known_error": "On alloys and other crystals with few anions or none in our tests, it missed measured formation enthalpies by 0.05 eV per atom and volumes by 1.5% on average. Its competing phases and elements may have used any of our builds. Put on one zero, their energies agreed within 0.13 meV per atom in nine of ten, but about one magnetic run in fifty ended in another state."}, "notes": ["A learned potential took the relaxation's first steps, and DFT finished it. No distortion of lower symmetry was looked for, except any that an order of spins or orbitals brings, so the crystal may be unstable against one.", "The hull is built from a list of measured and predicted phases of these elements, in the same method. Most of those were relaxed by a learned potential and then loosely by DFT, which in a few left the potential's cell as it was.", "In our tests the cohesive energies of 22 transition metals missed by 0.4 eV per atom on average, and a compound carries its elements' errors in proportion.", "The states at the Fermi level are averaged over about 0.1 eV.", "A label such as Rh1 counts that element's sites, in the structure's order.", "The formation energy is relative to double hcp La, fcc Rh and diamond Ge."], "values": {"formation_energy_eV_per_atom": -0.946, "energy_above_hull_meV_per_atom": 21, "cohesive_energy_eV_per_atom": 5.46, "band_gap_eV": 0.0, "states_at_fermi_level_per_eV_per_atom": 0.57, "unenhanced_sommerfeld_coefficient_mJ_per_K2_per_mol_of_atoms": 1.35, "density_g_per_cm3": 8.75, "volume_Å3_per_atom": 18.61, "magnetic_order": "none", "dimensions_of_bonding": 3, "is_polar": false, "nearest_neighbours_Å": {"Rh–Ge": 2.48, "La–Ge": 3.26}, "neighbours": {"La": "8 Ge (4 at 3.26 and 4 at 3.31 Å) and 8 Rh (4 at 3.26 and 4 at 3.36 Å) [1 more Ge at 3.86 Å]", "Rh1": "4 Ge at 2.50 Å, 4 Rh at 3.04 Å and 4 La at 3.36 Å", "Rh2": "5 Ge (1 at 2.48 and 4 at 2.49 Å) and 4 La at 3.26 Å", "Ge1": "4 Rh at 2.49 Å, 4 Ge at 3.04 Å and 4 La at 3.26 Å", "Ge2": "5 Rh (1 at 2.48 and 4 at 2.50 Å) and 4 La at 3.31 Å [1 more La at 3.86 Å]"}, "lowest_mixture_of_other_formulas": [{"formula": "LaRh3Ge2", "space_group": "Imma", "share_of_atoms": 0.436, "formation_energy_eV_per_atom": -0.911, "structure_is_by_analogy": true}, {"formula": "La2Rh3Ge5", "space_group": "Ibam", "share_of_atoms": 0.364, "formation_energy_eV_per_atom": -0.888, "structure_is_from": "the Materials Project"}, {"formula": "La3Rh4Ge4", "space_group": "Immm", "share_of_atoms": 0.2, "formation_energy_eV_per_atom": -0.993, "structure_is_from": "the Materials Project"}], "energy_above_that_mixture_meV_per_atom": -27}, "structure": {"origin_choice": 2, "cell": {"a": 4.301, "c": 10.059}, "sites": [["La", "2c", 0.25, 0.25, 0.2565], ["Rh", "2a", 0.75, 0.25, 0], ["Rh", "2c", 0.25, 0.25, 0.6257], ["Ge", "2b", 0.75, 0.25, 0.5], ["Ge", "2c", 0.25, 0.25, 0.8726]], "relaxed_in": "r²SCAN", "before_relaxation": {"source": "a calculated one from the Alexandria database", "space_group": "P4/nmm", "origin_choice": 2, "cell": {"a": 4.318, "c": 10.146}, "sites": [["La", "2c", 0.25, 0.25, 0.2565], ["Rh", "2a", 0.75, 0.25, 0], ["Rh", "2c", 0.25, 0.25, 0.6267], ["Ge", "2b", 0.75, 0.25, 0.5], ["Ge", "2c", 0.25, 0.25, 0.8718]]}}, "notes_on_the_results": {"notes": ["The crystal lies 21 meV per atom above another structure of this formula, one from the Materials Project in space group I4/mmm. That structure has a formation energy of −0.967 eV per atom and 18.7 Å³ per atom, and is listed with 5 atoms in its primitive cell. On its own mesh of k-points, that structure's gap is zero in r²SCAN. The Materials Project or the COD lists a sample in that space group.", "The relaxed crystal is itself among the listed phases, one built by analogy with a form of LaIr₂Ge₂.", "No lower state came from starting with parallel or opposed spins."]}, "run_times": {"relaxation_and_ground_state": ["The learned potential PET-MAD, first guess at the structure, which DFT may not use (10 atoms): 12 s on 4 vCPUs (AMD EPYC).", "r²SCAN single point, 10 runs (10 atoms): from 6 s (196 k-points, light settings) to 23 s (192 k-points, spin-polarised, light settings) on 4 vCPUs (AMD EPYC), summing to 1.9 min.", "r²SCAN single point, 3 runs (20 atoms, spin-polarised, light settings): from 10 s (98 k-points) to 23 s (128 k-points) on 16 vCPUs (AMD EPYC), summing to 49 s.", "r²SCAN relaxation (10 atoms, 196 k-points, 5 steps): 17 s on 4 vCPUs (AMD EPYC).", "r²SCAN single point with band energies (10 atoms, 256 k-points, bands at 126 k-points): 9 s on 16 vCPUs (AMD EPYC).", "Together these used 25 vCPU-minutes."]}}